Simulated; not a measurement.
{"formula": "Sr2HfVO6", "space_group": "C2/m", "property": "band gap", "method": {"name": "HSE06, without phonons or spin–orbit coupling, but for the values that name the coupling", "program": "dft", "known_error": "In our tests on seven magnetic oxides of Ti or V, HSE06's gap was 0.9 to 2.2 eV wider than the measured one."}, "notes": ["Whether the gap is direct is judged in the zone of the magnetic cell, which is twice as large as the crystal's primitive cell and folds its bands.", "HSE06 can hold up moments and open a false gap in a compound that is really a metal, as many with one d electron or a mixed valence are.", "That is with the moments along c, and is only an estimate, since a magnet's band edges may be other states in the two methods.", "The remaining notes are on the crystal's structure and ground state.", "r²SCAN+U can choose the wrong magnetic order, or give one to a crystal that really has none.", "A U can give moments to a compound with one d electron that really has none, as it does the metal SrVO₃, and VO₂, whose ions really pair."], "values": {"band_gap_eV": 2.41, "gap_type": "direct", "least_direct_gap_eV": 2.41, "band_gap_with_spin_orbit_eV": 2.41, "sizes_of_the_largest_moments_within_atomic_spheres_μB": {"V": 0.78}}, "structure": {"cell": {"a": 7.81, "b": 8.077, "c": 5.576, "beta": 134.39}, "sites": [["Sr", "4g", 0, 0.2492, 0], ["Hf", "2c", 0, 0, 0.5], ["V", "2d", 0, 0.5, 0.5], ["O", "4h", 0, 0.2549, 0.5], ["O", "4i", 0.2183, 0, 0.0109], ["O", "4i", 0.3004, 0, 0.5739]], "relaxed_in": "r²SCAN+U (U = 1 eV on V)", "starting_structure": "a calculated one from the Alexandria database"}, "ground_state": {"method": "r²SCAN+U", "program": "dft", "energy_above_hull_meV_per_atom": 22, "band_gap_eV": 0.91, "band_gap_with_spin_orbit_eV": 0.91, "magnetic_order": "antiferromagnetic"}, "notes_on_the_results": {"notes": ["Spin–orbit coupling doesn't change the gap in r²SCAN+U on this structure, and so is taken not to change HSE06's.", "The remaining notes are on the crystal's structure and ground state.", "The crystal's relaxation began in space group P-1 with 10 atoms in the primitive cell, and ended within 0.03 Å of the higher symmetry of space group C2/m."]}, "run_times": {"this_property": ["HSE06 single point with band energies (20 atoms, 32 k-points, bands at 2 k-points, spin-polarised): 1.8 min on 16 vCPUs (AMD EPYC)."]}}